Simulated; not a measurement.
{"formula": "Mn4CoRu3", "space_group": "P4/mmm", "property": "electric field gradients and quadrupole couplings", "method": {"name": "r²SCAN", "program": "dft", "known_error": "In our tests on 74 crystals, none a known magnet or with a U, 83 quadrupole couplings lay typically 10% from the measured ones, but small ones can be far off, and in four salts with nearly degenerate d orbitals Fe's Mössbauer splittings were mostly 1.6 to 3 times too large."}, "notes": ["The gradients are for atoms at rest. Vzz is the tensor's principal value of largest size. A coupling is the size of eQVzz/h, for the isotope's tabulated quadrupole moment Q (Stone, IAEA, INDC(NDS)-0833, 2021). A site's number counts its element's sites in the structure's order.", "The gradients are those of the magnetic state, whose order, uneven filling of the orbitals or slight distortion can give a site a gradient or an asymmetry that the structure's symmetry forbids. Where it makes a site's atoms differ, the largest is given. An NQR line leaves out the hyperfine field of that order, which would split it.", "The remaining notes are on the crystal's structure and ground state.", "r²SCAN puts the magnetic metals Cr, Fe and Co too low in energy beside many of their compounds, so one that has been made can seem unstable, most of all where that element is among its competing phases.", "r²SCAN can give a metal moments that are too large, or that the real one lacks, and can choose the wrong order.", "r²SCAN's large moments on Mn made several metals' volumes over 5% too large in our tests."], "structure": {"cell": {"a": 2.95, "c": 11.946}, "sites": [["Mn", "2g", 0, 0, 0.1155], ["Mn", "2g", 0, 0, 0.3727], ["Co", "1c", 0.5, 0.5, 0], ["Ru", "1d", 0.5, 0.5, 0.5], ["Ru", "2h", 0.5, 0.5, 0.2463]], "relaxed_in": "r²SCAN", "starting_structure": "a calculated one from the Alexandria database"}, "values": {"sites": {"Mn1": {"Vzz_1e21_V_per_m2": -0.16, "asymmetry": 0.0, "isotope": "55Mn", "quadrupole_coupling_size_MHz": 1.25, "highest_NQR_line_MHz": 0.375}, "Mn2": {"Vzz_1e21_V_per_m2": null}, "Co": {"Vzz_1e21_V_per_m2": 0.61, "asymmetry": 0.0, "Vzz_axis": "along c", "isotope": "59Co", "quadrupole_coupling_size_MHz": 6.17, "highest_NQR_line_MHz": 1.32}, "Ru1": {"Vzz_1e21_V_per_m2": 1.37, "asymmetry": 0.0, "isotope": "101Ru", "quadrupole_coupling_size_MHz": 15.2, "highest_NQR_line_MHz": 4.57}, "Ru2": {"Vzz_1e21_V_per_m2": -0.21, "asymmetry": 0.0, "isotope": "101Ru", "quadrupole_coupling_size_MHz": 2.37, "highest_NQR_line_MHz": 0.711}}}, "ground_state": {"method": "r²SCAN", "program": "dft", "energy_above_hull_meV_per_atom": 26, "magnetic_order": "ferromagnetic"}, "notes_on_the_results": {"notes": ["In 10²¹ V/m², Vzz comes out as +0.16 (asymmetry 0.00) at Mn2. That isn't given as a value, since it changes much with the k-points.", "By Löwdin's projections, Co's d orbitals hold 7.86 electrons, and dxy + dx²−y² − (dxz + dyz)/2 − dz² is 0.00, with z along the axis of Vzz. These counts move charge from anions to cations, so they compare only between sites with like neighbours, and to about 0.03 electron. A positive imbalance makes Vzz more positive, but uneven p orbitals, which aren't counted, often outweigh it.", "At Mn1, Ru1 and Ru2, a coarser mesh of k-points may change the gradient by up to a quarter, or by 0.04 × 10²¹ V/m² where it is small."]}, "run_times": {"this_property": ["r²SCAN single point with electric field gradients, 2 runs (8 atoms, spin-polarised): 52 s (1,800 k-points) and 79 s (3,920 k-points) on 16 vCPUs (Intel Xeon).", "r²SCAN single point (8 atoms, 1,152 k-points, spin-polarised): 2.5 min on 4 vCPUs (Intel Xeon).", "Together these used 45 vCPU-minutes."]}}